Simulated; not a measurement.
{"formula": "Sc4Pt5In", "space_group": "P4/mmm", "property": "relaxed structure and formation energy", "method": {"name": "r²SCAN", "program": "our DFT code", "known_error": "On alloys and other crystals with few anions or none in our tests, it missed measured formation enthalpies by 0.05 eV per atom and volumes by 1.5% on average. Its competing phases and elements may have used any of our builds. Put on one zero, their energies agreed within 0.13 meV per atom in nine of ten, but about one magnetic run in fifty ended in another state."}, "notes": ["A learned potential took the relaxation's first steps, and DFT finished it. No distortion of lower symmetry was looked for, except any that an order of spins or orbitals brings, so the crystal may be unstable against one.", "The values with spin–orbit coupling rest on a further run, with no atom moved. All the others leave it out. In our tests on six compounds, our DFT code and VASP differed by 0.01 eV per atom on average in the coupling's effect on the formation energy.", "The hull is built from a list of measured and predicted phases of these elements, in the same method. Most of those were relaxed by a learned potential and then loosely by DFT, which in a few left the potential's cell as it was.", "In our tests the cohesive energies of 22 transition metals missed by 0.4 eV per atom on average, and a compound carries its elements' errors in proportion.", "The states at the Fermi level are averaged over about 0.1 eV.", "A label such as Sc1 counts that element's sites, in the structure's order.", "The formation energy is relative to hcp Sc (ferromagnetic in r²SCAN, unlike the real metal; the moments lower that metal by about 40 meV per Sc atom), fcc Pt and tetragonal In."], "structure": {"cell": {"a": 3.296, "c": 16.336}, "sites": [["Sc", "2g", 0, 0, 0.1007], ["Sc", "2g", 0, 0, 0.3024], ["Pt", "1c", 0.5, 0.5, 0], ["Pt", "2h", 0.5, 0.5, 0.2006], ["Pt", "2h", 0.5, 0.5, 0.3957], ["In", "1b", 0, 0, 0.5]], "relaxed_in": "r²SCAN", "before_relaxation": {"source": "a calculated one from the Alexandria database", "space_group": "P4/mmm", "cell": {"a": 3.281, "c": 16.773}, "sites": [["Sc", "2g", 0, 0, 0.1007], ["Sc", "2g", 0, 0, 0.3021], ["Pt", "1c", 0.5, 0.5, 0], ["Pt", "2h", 0.5, 0.5, 0.1994], ["Pt", "2h", 0.5, 0.5, 0.3929], ["In", "1b", 0, 0, 0.5]]}}, "values": {"formation_energy_eV_per_atom": -1.171, "energy_above_hull_meV_per_atom": 33, "cohesive_energy_eV_per_atom": 5.86, "band_gap_eV": 0.0, "states_at_fermi_level_per_eV_per_atom": 0.44, "unenhanced_sommerfeld_coefficient_mJ_per_K2_per_mol_of_atoms": 1.05, "density_g_per_cm3": 11.89, "volume_Å3_per_atom": 17.74, "magnetic_order": "none", "formation_energy_with_spin_orbit_eV_per_atom": -1.136, "band_gap_with_spin_orbit_eV": 0.0, "states_at_fermi_level_with_spin_orbit_per_eV_per_atom": 0.41, "dimensions_of_bonding": 3, "is_polar": false, "nearest_neighbours_Å": {"Sc–Pt": 2.78, "Pt–In": 2.89}, "neighbours": {"Sc1": "8 Pt at 2.85 Å and 6 Sc (1 at 3.29 and 5 at 3.30 Å)", "Sc2": "8 Pt (4 at 2.78 and 4 at 2.86 Å), 1 In at 3.23 Å and 5 Sc at 3.30 Å", "Pt1": "8 Sc at 2.85 Å and 6 Pt (2 at 3.28 and 4 at 3.30 Å)", "Pt2": "8 Sc (4 at 2.85 and 4 at 2.86 Å) and 6 Pt (1 at 3.19, 1 at 3.28 and 4 at 3.30 Å)", "Pt3": "4 Sc at 2.78 Å, 4 In at 2.89 Å and 5 Pt (1 at 3.19 and 4 at 3.30 Å)", "In": "8 Pt at 2.89 Å, 2 Sc at 3.23 Å and 4 In at 3.30 Å"}, "lowest_mixture_of_other_formulas": [{"formula": "Sc2Pt3In", "space_group": "P-3m1", "share_of_atoms": 0.6, "formation_energy_eV_per_atom": -1.127, "structure_is_from": "our own calculations"}, {"formula": "ScPt", "space_group": "Cmcm", "share_of_atoms": 0.4, "formation_energy_eV_per_atom": -1.32, "structure_is_from": "OQMD"}], "energy_above_that_mixture_meV_per_atom": 33}, "notes_on_the_results": {"notes": ["Another structure of this formula, one from our own calculations in space group P4/m, lies 33 meV per atom below the crystal. That structure has a formation energy of −1.203 eV per atom and 18.3 Å³ per atom, and is listed with 10 atoms in its primitive cell. On its own mesh of k-points, that structure's gap is zero in r²SCAN.", "The ScPt in the mixture lies 15 meV per atom below a measured form, which is in space group Pm-3m (COD 1523662).", "The relaxed crystal is itself among the listed phases, one from Alexandria.", "No lower state came from starting with parallel spins."]}, "run_times": {"relaxation_and_ground_state": ["The learned potential PET-MAD, first guess at the structure, which DFT may not use (10 atoms): 14 s on 4 vCPUs (AMD EPYC).", "Our DFT code, r²SCAN single point, 5 runs (10 atoms): from 10 s (50 k-points, spin-polarised) to 20 s (256 k-points, spin-polarised, light settings) on 4 vCPUs, summing to 74 s.", "Our DFT code, r²SCAN relaxation, 2 runs (10 atoms): 10 s (484 k-points, 4 steps) and 12 s (256 k-points, 5 steps) on 16 vCPUs (AMD EPYC).", "Our DFT code, r²SCAN single point with band energies (10 atoms, 288 k-points, bands at 141 k-points): 10 s on 16 vCPUs (AMD EPYC).", "Our DFT code, r²SCAN single point with density of states (10 atoms, 98 k-points, 784-point k-mesh for the density of states): 16 s on 4 vCPUs (AMD EPYC).", "Our DFT code, r²SCAN+SOC single point with density of states (10 atoms, 98 k-points, 784-point k-mesh for the density of states): 18 s on 16 vCPUs (AMD EPYC).", "Together these used 20 vCPU-minutes."]}}